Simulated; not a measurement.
{"material": "amorphous SiO₂/largely crystalline HfO₂ with an oxide layer of 50% Al and 50% Ce, at 10.9×10¹⁴ cations/cm²", "family": "thinner and thicker dipole layers between amorphous silica and largely crystalline hafnia", "design": {"dopant": "Al", "codopant": "Ce", "share": 50, "cations": 12}, "added_cations_1e14_per_cm2": {"Al": 5.44, "Ce": 5.44}, "method": "Learned potentials made this structure. NEP89 quenched the two films, and PET-MAD relaxed them, and then, with every mass set to 25 u, melted the middle of the stack at 5000 K, held it at 3200 K for 4.5 ps, cooled it to 1400 K in 9 ps and then to 100 K, and relaxed it. r²SCAN at 500 eV (PAW, Γ point, dipole correction) then relaxed it for up to 12 steps, towards 0.12 eV/Å. Atoms tagged 0 stayed where the potentials put them, and those tagged 2 moved as one body. The undoped stacks' and crystalline oxides' values were calculated beforehand in the DFT code, with the same PAW files. A threshold shift is the vacuum step of a blank, which is the same stack with a layer of HfO₂, less this stack's. The blank's layer has as many cations as this one. What HSE06 adds to the blank is taken from a blank with eight. No cell was tested for whether bonds still join the silica to the hafnia.", "check_against_measurements": "At this dose the method failed its check. With La, Al and Y, mean shifts from the blank were 0.37 V off, where predicting no shift gives 0.29, though the three came out in the measured order. From the stack with no layer, which wasn't the check's zero, they were 0.20 V off. The measured values were interpolated or scaled from other doses, and the other elements and quantities are unchecked at this one. Measured with Al alone, in other stacks: +40 mV for each 10¹⁴/cm² (Suarez-Segovia et al., IEEE Electron Device Letters), and +0.12 V for 0.56 nm of its oxide (Zheng et al., IEEE Transactions on Electron Devices, 2022). No measured shift was compared for Ce.", "limits": "There is no silicon channel, gate metal or fixed charge, and the layer was put at the interface by hand. The potentials have no explicit long-range electrostatics. PET-MAD's energies favour large dipoles more than r²SCAN's do, so it probably exaggerates differences between layers. The slab's free faces can set its gap. The melt's height is fixed by an assumed volume for each oxide, which the added thickness mostly repeats.", "note": "This is one small glass. Its step scatters from glass to glass by 0.6 to 1.2 V, depending on the layer, so only the mean of many is a prediction. A state's shares are as the DFT code divides it among the atoms, and another division would give other shares.", "zero_of_the_shifts": "The blank only adds HfO₂ to HfO₂, which should shift nothing, yet its vacuum step lies 0.41 ± 0.05 V from that of the stack with no layer, for an unknown cause. So the zero of these shifts is unsure by about that much, and those from the blank were mostly more negative than the measured ones.", "threshold_shift_of_all_cells_V": {"mean": -0.475, "standard_error": 0.065, "cells": 122, "mean_from_the_stack_with_no_layer": -0.058}, "r2SCAN": {"vacuum_step_hafnia_less_silica_eV": -1.664, "slab_gap_eV": 1.138, "highest_filled_state_shares": {"O": 0.93, "Si": 0.0, "Hf": 0.03, "Al": 0.0, "Ce": 0.04}, "lowest_empty_state_shares": {"O": 0.06, "Si": 0.0, "Hf": 0.0, "Al": 0.0, "Ce": 0.94}, "threshold_shift_V": -0.883, "largest_force_left_eV_per_angstrom": 0.099, "dopants": {"Al": {"effective_coordination_number": 4.04, "oxygen_bond_angstrom": 1.777, "share_of_its_oxygens_on_Si": 0.68, "share_of_its_oxygens_on_Hf": 0.36}, "Ce": {"effective_coordination_number": 5.63, "oxygen_bond_angstrom": 2.259, "share_of_its_oxygens_on_Si": 0.3, "share_of_its_oxygens_on_Hf": 0.67}}, "Si_O_Si_bridges": 37, "oxygens_on_one_Si": 22, "O_O_bonds": 0}, "structure_from_the_learned_potentials": {"cell_angstrom": [10.5, 10.5, 30.0], "elements": "O O Si O O O O Si Si O O Si O O O Si O O Si Si Si O O Si O O O Si O O Si Si O O O O O Si Si O O O Si Si O O Si O O Si O O O O O O O O O Si O Si Si O O O O Si Si O O Si Hf O O O Hf Hf O O O Hf O Hf O Hf Hf O O Hf Hf O O O O Hf O O O O Hf Hf O Hf Hf O O O O O O O O O Hf Hf Hf Hf O O O O O Hf O O Hf O O O O Hf O O O Hf Hf O O O Hf O O O O Al O O Al O Ce Al Ce O O O Al O O Al O Ce O O O Ce Al O O Ce O O O O Ce O O", "tags": "100010111010110001101101111100110011101101010001000101011110010100001000112212121111212222222122211212122112112211121222122111111112122211221221111111111111111111111111111111111", "positions_angstrom": [[9.701, 2.858, 10.294], [0.514, 7.755, 7.905], [7.578, 5.099, 5.944], [5.448, 2.96, 7.298], [10.3, 0.366, 11.097], [6.96, 9.418, 5.727], [8.848, 7.844, 11.803], [8.383, 4.457, 13.856], [2.506, 0.632, 9.322], [1.35, 4.02, 5.359], [0.647, 8.394, 10.653], [0.034, 3.964, 6.344], [1.448, 1.874, 9.381], [4.396, 9.592, 12.909], [3.249, 5.728, 5.59], [6.077, 6.374, 8.197], [7.47, 6.648, 5.37], [9.85, 6.346, 9.72], [9.415, 1.264, 10.09], [3.808, 7.034, 6.354], [5.578, 4.14, 10.241], [6.248, 2.71, 9.722], [5.039, 7.69, 5.525], [7.649, 2.072, 15.422], [0.386, 6.194, 12.197], [7.874, 0.911, 10.422], [5.528, 1.434, 12.768], [7.533, 8.203, 12.691], [6.71, 7.757, 7.631], [0.316, 5.029, 7.535], [6.499, 1.063, 9.601], [4.024, 9.582, 14.49], [4.504, 6.445, 7.728], [2.979, 3.756, 7.431], [8.634, 2.95, 14.405], [2.375, 10.468, 10.835], [8.256, 4.71, 12.291], [4.164, 3.02, 8.255], [1.718, 6.001, 16.06], [1.187, 7.257, 15.012], [4.05, 3.232, 5.107], [1.732, 5.619, 9.48], [5.555, 2.891, 5.692], [0.98, 9.798, 11.421], [9.461, 0.794, 8.538], [3.743, 1.508, 8.663], [9.966, 0.881, 7.008], [5.435, 0.177, 10.498], [0.534, 10.145, 6.696], [2.902, 4.169, 5.839], [2.411, 9.718, 8.435], [6.087, 5.643, 9.678], [6.595, 4.036, 5.179], [5.508, 4.328, 11.816], [0.008, 2.388, 6.732], [7.711, 0.506, 15.234], [6.967, 9.68, 12.411], [9.402, 5.482, 14.653], [0.956, 9.424, 12.969], [0.559, 6.25, 8.546], [9.084, 4.483, 5.778], [5.573, 10.468, 12.122], [1.488, 8.949, 7.349], [4.096, 3.916, 9.614], [8.576, 0.774, 6.198], [6.12, 1.372, 5.516], [6.996, 5.216, 7.479], [7.029, 0.372, 6.452], [10.155, 7.186, 11.102], [2.605, 8.134, 6.464], [6.599, 0.377, 8.077], [6.583, 7.89, 6.006], [9.666, 3.597, 20.778], [3.004, 8.927, 21.186], [6.567, 5.516, 24.885], [1.648, 0.268, 23.079], [4.435, 3.78, 20.681], [2.759, 9.015, 23.361], [5.36, 1.692, 17.665], [9.425, 3.767, 22.881], [3.618, 2.888, 14.79], [4.418, 7.538, 17.278], [5.564, 1.972, 20.581], [4.57, 7.304, 20.761], [4.125, 2.018, 24.849], [2.069, 8.922, 19.358], [0.173, 0.265, 24.466], [4.178, 0.269, 22.885], [9.374, 2.018, 24.84], [2.762, 2.018, 23.37], [8.009, 5.516, 23.357], [9.372, 5.521, 24.836], [6.569, 9.011, 24.886], [0.385, 2.005, 21.157], [1.316, 2.016, 24.893], [5.424, 0.263, 24.47], [4.176, 3.765, 22.886], [0.694, 7.474, 19.647], [8.816, 9.029, 21.305], [6.894, 3.764, 23.078], [1.692, 5.58, 19.594], [5.422, 7.263, 24.463], [0.236, 5.423, 20.987], [5.423, 3.764, 24.471], [8.011, 2.015, 23.363], [5.736, 4.047, 18.816], [0.568, 3.861, 19.162], [1.645, 3.766, 23.08], [5.591, 5.522, 20.891], [3.258, 7.096, 19.157], [9.423, 7.265, 22.874], [6.895, 0.265, 23.076], [8.174, 7.405, 19.32], [0.836, 5.757, 17.394], [7.088, 5.618, 19.396], [0.17, 3.766, 24.469], [4.0, 0.207, 17.2], [2.759, 5.518, 23.363], [1.315, 5.519, 24.887], [9.427, 0.27, 22.878], [8.351, 3.988, 19.243], [4.173, 7.264, 22.879], [6.568, 2.012, 24.889], [4.55, 0.263, 20.882], [3.009, 5.486, 21.206], [8.222, 2.022, 21.252], [9.425, 0.379, 20.659], [3.102, 2.071, 21.195], [5.418, 9.391, 17.832], [6.182, 2.746, 15.268], [3.344, 0.219, 19.267], [0.17, 7.266, 24.461], [5.699, 6.136, 16.549], [1.642, 7.266, 23.069], [4.125, 9.014, 24.836], [8.009, 9.015, 23.355], [7.409, 6.598, 15.827], [5.57, 9.063, 20.835], [6.893, 7.265, 23.068], [1.317, 9.013, 24.886], [9.508, 7.194, 20.786], [9.374, 9.017, 24.831], [4.124, 5.519, 24.841], [7.68, 8.426, 16.828], [3.222, 5.946, 16.579], [8.422, 9.451, 15.524], [4.764, 0.386, 15.213], [1.459, 4.882, 14.862], [5.005, 1.927, 14.308], [0.394, 2.658, 16.204], [1.545, 2.463, 14.5], [1.005, 9.098, 14.674], [7.232, 1.928, 18.938], [6.946, 5.168, 14.307], [3.136, 3.949, 19.11], [8.081, 2.521, 16.916], [6.614, 5.429, 12.502], [1.338, 3.096, 12.559], [8.212, 5.566, 21.194], [0.431, 5.986, 13.893], [2.826, 1.914, 17.256], [4.416, 3.599, 17.076], [2.499, 10.021, 14.933], [4.467, 8.305, 15.348], [7.929, 8.147, 14.308], [1.646, 1.891, 19.378], [7.034, 8.734, 18.565], [10.12, 9.568, 15.519], [9.538, 1.805, 19.078], [1.089, 3.748, 10.452], [6.403, 7.115, 12.397], [2.776, 8.982, 17.468], [8.182, 5.574, 17.307], [0.647, 10.268, 19.707], [9.716, 3.996, 17.293], [5.781, 7.225, 18.92], [7.744, 10.309, 19.234]]}, "structure_after_r2SCAN": {"cell_angstrom": [10.5, 10.5, 30.0], "elements": "O O Si O O O O Si Si O O Si O O O Si O O Si Si Si O O Si O O O Si O O Si Si O O O O O Si Si O O O Si Si O O Si O O Si O O O O O O O O O Si O Si Si O O O O Si Si O O Si Hf O O O Hf Hf O O O Hf O Hf O Hf Hf O O Hf Hf O O O O Hf O O O O Hf Hf O Hf Hf O O O O O O O O O Hf Hf Hf Hf O O O O O Hf O O Hf O O O O Hf O O O Hf Hf O O O Hf O O O O Al O O Al O Ce Al Ce O O O Al O O Al O Ce O O O Ce Al O O Ce O O O O Ce O O", "tags": "100010111010110001101101111100110011101101010001000101011110010100001000112212121111212222222122211212122112112211121222122111111112122211221221111111111111111111111111111111111", "positions_angstrom": [[9.812, 2.897, 10.279], [0.514, 7.755, 7.905], [7.578, 5.099, 5.944], [5.448, 2.96, 7.298], [10.357, 0.391, 11.089], [6.96, 9.418, 5.727], [9.022, 7.973, 11.721], [8.727, 4.697, 13.685], [2.52, 0.63, 9.287], [1.35, 4.02, 5.359], [0.787, 8.458, 10.561], [0.034, 3.964, 6.344], [1.424, 1.832, 9.287], [4.6, 9.786, 12.807], [3.249, 5.728, 5.59], [6.077, 6.374, 8.197], [7.47, 6.648, 5.37], [9.908, 6.368, 9.741], [9.495, 1.309, 10.075], [3.808, 7.034, 6.354], [5.655, 4.17, 10.243], [6.337, 2.775, 9.673], [5.039, 7.69, 5.525], [8.086, 2.338, 15.258], [0.62, 6.327, 12.141], [7.944, 1.012, 10.415], [5.777, 1.615, 12.595], [7.742, 8.365, 12.625], [6.71, 7.757, 7.631], [0.316, 5.029, 7.535], [6.591, 1.132, 9.555], [4.298, 9.852, 14.385], [4.504, 6.445, 7.728], [2.979, 3.756, 7.431], [9.027, 3.18, 14.183], [2.449, 10.549, 10.825], [8.502, 4.951, 12.131], [4.164, 3.02, 8.255], [2.177, 6.269, 15.948], [1.59, 7.471, 14.9], [4.05, 3.232, 5.107], [1.78, 5.645, 9.433], [5.555, 2.891, 5.692], [1.065, 9.843, 11.374], [9.461, 0.794, 8.538], [3.743, 1.508, 8.663], [9.966, 0.881, 7.008], [5.533, 0.237, 10.426], [0.534, 10.145, 6.696], [2.902, 4.169, 5.839], [2.411, 9.718, 8.435], [6.109, 5.684, 9.685], [6.595, 4.036, 5.179], [5.71, 4.409, 11.822], [0.008, 2.388, 6.732], [8.145, 0.762, 15.144], [7.17, 9.836, 12.35], [9.745, 5.704, 14.523], [1.07, 9.445, 12.909], [0.559, 6.25, 8.546], [9.084, 4.483, 5.778], [5.783, 10.615, 12.025], [1.488, 8.949, 7.349], [4.151, 3.899, 9.644], [8.576, 0.774, 6.198], [6.12, 1.372, 5.516], [6.996, 5.216, 7.479], [7.029, 0.372, 6.452], [10.309, 7.259, 11.061], [2.605, 8.134, 6.464], [6.599, 0.377, 8.077], [6.583, 7.89, 6.006], [10.254, 3.938, 20.62], [3.617, 9.257, 21.018], [7.208, 5.84, 24.716], [2.289, 0.592, 22.91], [5.032, 4.09, 20.504], [3.4, 9.339, 23.192], [5.913, 2.017, 17.5], [10.066, 4.09, 22.712], [4.071, 3.274, 14.633], [4.928, 7.833, 17.14], [6.159, 2.265, 20.407], [5.154, 7.608, 20.595], [4.765, 2.342, 24.681], [2.629, 9.252, 19.209], [0.813, 0.589, 24.298], [4.819, 0.593, 22.716], [10.014, 2.342, 24.672], [3.403, 2.342, 23.201], [8.65, 5.839, 23.189], [10.012, 5.845, 24.668], [7.209, 9.335, 24.717], [0.97, 2.331, 20.971], [1.956, 2.34, 24.725], [6.064, 0.586, 24.302], [4.816, 4.089, 22.717], [1.281, 7.798, 19.521], [9.422, 9.352, 21.136], [7.535, 4.088, 22.91], [2.266, 5.896, 19.438], [6.063, 7.587, 24.295], [0.841, 5.741, 20.837], [6.064, 4.088, 24.302], [8.651, 2.339, 23.194], [6.305, 4.351, 18.665], [1.138, 4.171, 18.996], [2.286, 4.09, 22.911], [6.19, 5.835, 20.738], [3.821, 7.424, 18.987], [10.063, 7.589, 22.705], [7.536, 0.588, 22.907], [8.735, 7.72, 19.182], [1.335, 6.074, 17.311], [7.672, 5.922, 19.244], [0.811, 4.09, 24.3], [4.576, 0.533, 17.107], [3.4, 5.842, 23.195], [1.955, 5.842, 24.719], [10.067, 0.594, 22.71], [8.924, 4.29, 19.091], [4.814, 7.587, 22.711], [7.208, 2.336, 24.721], [5.142, 0.566, 20.718], [3.618, 5.818, 21.032], [8.834, 2.344, 21.076], [10.007, 0.691, 20.47], [3.704, 2.416, 21.024], [5.944, 9.705, 17.716], [6.599, 2.957, 15.079], [3.901, 0.554, 19.122], [0.811, 7.589, 24.292], [6.153, 6.35, 16.444], [2.282, 7.59, 22.9], [4.766, 9.338, 24.667], [8.65, 9.339, 23.187], [7.863, 6.814, 15.696], [6.173, 9.376, 20.633], [7.534, 7.589, 22.9], [1.957, 9.337, 24.717], [10.095, 7.516, 20.623], [10.015, 9.34, 24.662], [4.764, 5.842, 24.672], [8.077, 8.641, 16.708], [3.696, 6.257, 16.408], [8.791, 9.675, 15.42], [5.025, 0.704, 15.045], [1.818, 5.089, 14.837], [5.38, 2.221, 14.122], [0.812, 2.809, 16.082], [2.036, 2.639, 14.433], [1.312, 9.287, 14.6], [7.811, 2.231, 18.774], [7.3, 5.366, 14.211], [3.725, 4.284, 18.929], [8.521, 2.905, 16.714], [6.832, 5.58, 12.408], [1.584, 3.261, 12.536], [8.829, 5.869, 21.025], [0.812, 6.183, 13.823], [3.379, 2.265, 17.098], [4.983, 3.935, 16.904], [2.762, 10.271, 14.737], [4.867, 8.636, 15.255], [8.255, 8.377, 14.209], [2.223, 2.223, 19.207], [7.549, 9.022, 18.462], [10.484, 9.727, 15.535], [10.1, 2.096, 18.838], [1.231, 3.739, 10.371], [6.602, 7.271, 12.389], [3.3, 9.33, 17.321], [8.696, 5.857, 17.179], [1.226, 10.604, 19.545], [10.251, 4.266, 17.151], [6.339, 7.525, 18.768], [8.298, 10.61, 19.084]]}, "run_times": ["melt and quench of 2 cells with the learned potential PET-MAD, 64 runs (177 atoms): 2,208 to 4,843 s each on 4 vCPUs (AMD EPYC, Intel Xeon).", "r²SCAN relaxation, 127 runs (177 atoms): 506 to 12,526 s each on 16 vCPUs (AMD EPYC, Intel Xeon).", "HSE06 single point, 4 runs (177 atoms): 598 to 713 s each on 16 vCPUs (AMD EPYC).", "r²SCAN relaxation, with no result as it passed its time limit: 21,604 s on 16 vCPUs (AMD EPYC)."]}